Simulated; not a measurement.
{"formula": "PbO", "space_group": "I4/m", "property": "electric field gradients and quadrupole couplings", "method": {"name": "r²SCAN+rVV10", "program": "dft", "known_error": "In our tests on 74 crystals, 83 quadrupole couplings of various elements lay typically 10% from the measured ones, and within 25% four times in five, though small ones can be far off."}, "notes": ["The gradients are for atoms at rest. Vzz is the tensor's principal value of largest size. A coupling is the size of eQVzz/h, for the isotope's tabulated quadrupole moment Q (Stone, IAEA, INDC(NDS)-0833, 2021).", "Spin–orbit coupling is left out, which can move the gradients at and beside Pb. In our tests it moved some heavy elements' by next to nothing, and Bi's in Bi₂Se₃ by over half.", "We haven't compared a gradient at Pb with measurement, so the known error doesn't cover it.", "The remaining notes are on the crystal's structure and ground state.", "The gap in r²SCAN+rVV10 is typically 20 to 30% too narrow, by our tests."], "caution": "The crystal's structure or ground state is in some doubt; see the notes after the results.", "structure": {"cell": {"a": 10.194, "c": 3.454}, "sites": [["Pb", "8h", 0.066, 0.2575, 0], ["O", "8h", 0.1295, 0.6437, 0]], "relaxed_in": "r²SCAN+rVV10", "starting_structure": "a calculated one from the Alexandria database"}, "values": {"sites": {"Pb": {"Vzz_1e21_V_per_m2": -20.4, "asymmetry": 0.6}, "O": {"Vzz_1e21_V_per_m2": -7.34, "asymmetry": 0.03, "Vzz_axis": "at right angles to c", "isotope": "17O", "quadrupole_coupling_size_MHz": 4.54, "highest_NQR_line_MHz": 1.36}}}, "ground_state": {"method": "r²SCAN+rVV10", "program": "dft", "energy_above_hull_meV_per_atom": 124, "magnetic_order": "none"}, "notes_on_the_results": {"notes": ["Among the atoms of O, Vzz lies along 2 different directions.", "By Löwdin's projections, O's p orbital along the axis of Vzz holds 1.82 electrons, and the two across it 1.58 each on average. These counts move charge from anions to cations, so they compare only between sites with like neighbours, and to about 0.03 electron. In our tests such counts followed large changes of a gradient, but not always those of about 10%.", "The remaining notes are on the crystal's structure and ground state.", "The crystal lies 124 meV per atom above another structure of this formula, a measured one (COD 9012701) in space group P4/nmm."]}, "run_times": {"this_property": ["r²SCAN+rVV10 single point with electric field gradients (8 atoms, 324 k-points): 14 s on 4 vCPUs (AMD EPYC).", "r²SCAN+rVV10 single point (8 atoms, 324 k-points): 17 s on 4 vCPUs (AMD EPYC).", "Together these used 2.1 vCPU-minutes."]}}